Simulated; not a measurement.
{"step": "(CH3)3CNH2* → CH3C(CH2)(CH3)NH2* + H*", "face": "Ru(0001)", "about": "Part of a network of reactions for the thermal atomic layer deposition of Ru on itself. The slab was cut from the crystal at rev-vdW-DF2's lattice (a = 2.711, c = 4.276 Å), and is 6.4 Å thick, with its lowest 50% of atoms held. In rev-vdW-DF2's tests of this slab with Cl, CO and an adatom, a finer k-mesh than the energies' moved an energy of adsorption by up to 0.01 eV (0.5%), a wider cell (where the site was the same) by 0.01 eV (0.6%), and more held layers by 0.07 eV (3.3%), where the percentages are of those energies' mean size.", "method": "Plane-wave PAW DFT in our DFT code. rev-vdW-DF2 made the structures and vibrations, from starts that learned potentials proposed, and r²SCAN+rVV10, optB88-vdW and RPBE are single points on those structures. optB88-vdW is close kin to rev-vdW-DF2, so their agreement shows little, and RPBE has no dispersion, so it binds large fragments too weakly. A star marks what is adsorbed. Each fragment is alone in its cell on a clean face, where a film that grows is crowded and rough. Energies are electronic, with no zero-point energy unless they say so. The slab is Ru64, with its lowest 32 atoms held, in a cell of 1.02 nm² by 25 Å, with a dipole correction. Its k-mesh is 2×2 shifted for structures and 3×3 shifted for energies, which are extrapolated from a Gaussian smearing of 0.2 eV. Each energy had a search for lower electronic states. rev-vdW-DF2's also tested for a magnet, and the other methods have spin only where it found one. Wavenumbers are with the slab held still, so by the reduced mass the stretch of a bond to one of its atoms is too low, by up to about half where that atom is much the lighter. Reactants and products are each at their lowest found, and apart, from runs that aren't among those timed here. Free molecules and solids were relaxed in rev-vdW-DF2 too, in cells and meshes of their own, and each method has one cutoff for them and the slab. Atoms count as bonded within 1.22 times the sum of their covalent radii plus 0.1 Å, and hollows of different stacking aren't told apart.", "search": "The learned potential PET-MAD began 18 scans and 40 guesses with the bonds half made, and refined the lowest, which it also tried at 24 other places. Another learned potential climbed from 32 copies of the lowest tops. DFT tried 1 of the lowest paths, and a lower one may exist. Moves between sites and conformers are taken to be faster than the step. One calculator jumped between all these structures, which is the likely cause of any warning on its trajectory's energy.", "known_errors": ["Against 15 barriers of small molecules on Ru, Rh, Ir and NiAl, derived from measurements (three are those of functionals that match molecular beams, one of them RPBE), the mean absolute error was 0.41 eV (46% of the mean size) in rev-vdW-DF2, 0.50 (55%) in r²SCAN+rVV10, 0.35 (39%) in optB88-vdW and 0.16 (18%) in RPBE. On average rev-vdW-DF2 put the 7 from the gas 0.56 eV (77%) too low, the 5 splittings on the surface 0.29 eV (31%) too low and the 3 recombinations 0.28 eV (22%) too high. In rev-vdW-DF2, 29 differences between them of over 0.2 eV (0.87 on average) were 58% off, and 86% had the right sign. So rev-vdW-DF2 missed our pass mark (0.2 eV and 25%, with differences under 50% off and 85% right in sign). RPBE met it. Trends between faces are barely tested. No measured case had a halogen, a precursor or a large ligand, or was on Mo or a silicide.", "A random 162 steps were searched again on PET-MAD alone, about three times as hard and from another seed. In rev-vdW-DF2 its top was over 0.1 eV lower (about 14% of a typical barrier) in 24, and that much higher in 11. Only 10 of the lower ones were converged saddles that lead to the products, and those were at most 0.5 eV lower.", "As a test of the program alone, VASP made r²SCAN+rVV10 single points on the same structures for 1099 steps of smaller fragments without spin. Its barriers differed from our DFT code's by a mean 0.004 eV (0.6% of their mean size), and by at most 0.03."], "outcome": "The top is a saddle that was converged on DFT's forces, with a negative curvature along its mode. DFT relaxations from its two sides gave the structures before and after it. Those could stop at 0.05 eV/Å, so either may be a shelf and no true minimum.", "top_above_the_reactants_eV": {"rev-vdW-DF2": 0.57, "r²SCAN+rVV10": 0.56, "optB88-vdW": 0.69, "RPBE": 0.85, "range": "0.29 eV, 43% of their mean size (0.13 eV without RPBE)"}, "top_above_the_free_molecule_eV": {"rev-vdW-DF2": -0.86, "r²SCAN+rVV10": -1.09, "optB88-vdW": -0.79, "RPBE": 0.54, "range": "1.63 eV, 199% of their mean size (0.30 eV without RPBE)", "signs": "differ, but only by RPBE's"}, "reaction_energy_eV": {"rev-vdW-DF2": -0.31, "r²SCAN+rVV10": -0.42, "optB88-vdW": -0.15, "RPBE": 0.06, "range": "0.48 eV, 204% of their mean size (0.27 eV without RPBE)", "signs": "differ, but only by RPBE's"}, "rates": {"about": "By transition-state theory, at kT/h over the highest in free energy of the top and the two sides, with no tunnelling, diffusion or count of equivalent paths. Where two fragments meet, a constant is per site, and is to be multiplied by both coverages. The adsorbate's atoms vibrate harmonically on a rigid slab, with imaginary modes and those under 50 cm⁻¹ raised to that, which understates the entropy of what is loosely bound.", "°C": [200, 300, 400], "forward": {"rev-vdW-DF2_zero_point_change_to_the_top_eV": -0.16, "rev-vdW-DF2_prefactor_over_the_top_at_300_°C_per_s": "1.7e+12", "log10_rate_constant_per_s": {"rev-vdW-DF2": [7.8, 8.6, 9.2], "r²SCAN+rVV10": [7.9, 8.7, 9.3], "optB88-vdW": [6.5, 7.5, 8.3], "RPBE": [4.8, 6.2, 7.1], "range": [3.1, 2.5, 2.2], "range_without_RPBE": [1.4, 1.2, 1.0]}}, "backward": {"rev-vdW-DF2_zero_point_change_to_the_top_eV": 0.0, "rev-vdW-DF2_prefactor_over_the_top_at_300_°C_per_s": "2.7e+13", "log10_rate_constant_per_s": {"rev-vdW-DF2": [4.0, 5.7, 6.9], "r²SCAN+rVV10": [3.0, 4.9, 6.2], "optB88-vdW": [4.4, 6.1, 7.2], "RPBE": [5.0, 6.5, 7.6], "range": [2.0, 1.6, 1.4], "range_without_RPBE": [1.4, 1.2, 1.0]}}, "from_the_gas": {"about": "Of an ideal gas that is trapped at every collision, and then either leaves or takes this step, on 15 sites a nm².", "collisions_per_site_and_s_at_10_Pa": [9400.0, 8600.0, 7900.0], "log10_chance_per_collision": {"rev-vdW-DF2": [0.0, 0.0, 0.0], "r²SCAN+rVV10": [0.0, 0.0, 0.0], "optB88-vdW": [0.0, 0.0, 0.0], "RPBE": [-9.6, -8.7, -8.0], "range": [9.6, 8.7, 8.0], "range_without_RPBE": [0.0, 0.0, 0.0]}}}, "in_rev-vdW-DF2": {"apart": {"(CH3)3CNH2*": "N to 1 Ru", "CH3C(CH2)(CH3)NH2*": "C to 2 Ru; H to 1 Ru; N to 1 Ru", "H*": "H to 3 Ru"}, "along_the_path": {"before": {"eV_against_the_top_on_the_structures_mesh": -0.59, "parting_C6–H7_Å": 1.11, "bonded": "N to 1 Ru"}, "top": {"eV_against_the_top_on_the_structures_mesh": 0.0, "parting_C6–H7_Å": 1.55, "bonded": "C to 1 Ru; H to 1 Ru; N to 1 Ru"}, "after": {"eV_against_the_top_on_the_structures_mesh": -0.76, "parting_C6–H7_Å": 2.89, "bonded": "C to 2 Ru; H to 3 Ru; H to 1 Ru; N to 1 Ru"}}, "at_the_top": {"bonds_to_the_slab_Å": {"C6–Ru(s)": [2.29], "H7–Ru(s)": [1.69], "N14–Ru(s)": [2.2]}, "own_bonds_Å": {"C1–C5": 1.52, "C5–C6": 1.53, "C5–C10": 1.54, "C5–N14": 1.5}, "bader_charge_e": -0.04, "bader_charges_e": {"C1": 0.01, "C5": 0.32, "C6": -0.17, "C10": 0.01, "N14": -0.96}, "work_function_eV": {"clean": 5.3, "with_it": 3.97}, "d_band_centre_of_the_bonded_atoms_when_clean_eV": -1.46, "largest_move_of_a_slab_atom_Å": 0.08, "wavenumbers_cm-1": "984i 66 75 95 127 183 215 237 278 328 352 390 416 504 558 581 732 747 875 895 927 969 1006 1054 1070 1105 1166 1211 1297 1346 1364 1380 1387 1420 1441 1447 1560 1744 2802 2902 2931 2960 2977 2999 3015 3020 3278 3357", "structure_Å": "C1 0.00 0.00 3.22; H2 0.92 -0.28 3.77; H3 0.04 -0.54 2.25; H4 -0.87 -0.39 3.77; C5 -0.10 1.51 3.05; C6 -1.40 1.94 2.36; H7 -1.73 0.80 1.36; H8 -2.26 1.59 2.95; H9 -1.48 3.04 2.33; C10 -0.03 2.18 4.43; H11 -0.09 3.28 4.34; H12 0.90 1.92 4.95; H13 -0.87 1.86 5.06; N14 1.07 1.99 2.24; H15 1.19 3.00 2.39; H16 1.93 1.55 2.60; Ru(s) -1.55 1.87 0.07; Ru(s) 1.17 1.86 0.05"}}, "notes": ["No barrier was sought between the gas and its adsorbed state."], "run_times": ["a search for a fragment's poses with the learned potential PET-MAD (80 atoms): 494 s on 16 vCPUs (AMD EPYC).", "a search for a step's saddles with the learned potential PET-MAD (80 atoms): 447 s on 16 vCPUs (AMD EPYC).", "rev-vdW-DF2 search for a saddle and its ends in our DFT code, with the learned potential PET-MAD choosing the steps (80 atoms): 564 s on 16 vCPUs (AMD EPYC).", "rev-vdW-DF2 relaxation of a slab in our DFT code (64 atoms): 29 s on 16 vCPUs (AMD EPYC).", "rev-vdW-DF2 single point on a slab in our DFT code, with a search for lower electronic states, 3 runs (64 to 80 atoms): 18 to 402 s each on 16 vCPUs (AMD EPYC).", "r²SCAN+rVV10 single point on a slab in our DFT code, with a search for lower electronic states, 2 runs (64 to 80 atoms): 115 to 174 s each on 16 vCPUs (AMD EPYC).", "optB88-vdW single point on a slab in our DFT code, with a search for lower electronic states, 2 runs (64 to 80 atoms): 35 to 83 s each on 16 vCPUs (AMD EPYC).", "RPBE single point on a slab in our DFT code, with a search for lower electronic states, 2 runs (64 to 80 atoms): 31 to 59 s each on 16 vCPUs (AMD EPYC).", "searches for saddles and their ends with a learned potential, and not DFT (80 atoms): 21 s on one shared H100.", "rev-vdW-DF2 force constants of an adsorbate by finite differences in our DFT code, 3 runs (80 atoms): 705 to 827 s each on 16 vCPUs (AMD EPYC, Intel Xeon)."]}